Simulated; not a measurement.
{"formula": "BiTiTaO6", "space_group": "P-31c", "property": "effective masses", "method": {"name": "r²SCAN without spin–orbit coupling or phonons, as the bare bands' conductivity masses, averaged over each edge's carriers at 300 K", "program": "The DFT code and BoltzTraP2 26.3.1", "known_error": "Without spin–orbit coupling, masses in compounds of Tl, Pb, Bi, Po or At can be far off, and in our tests on two lead chalcogenides were about four times the measured ones or more."}, "notes": ["A carrier's mass is the harmonic mean over directions.", "The distance to the next band is the least at one k-point, among the states within 0.1 eV of the edge.", "Spin–orbit coupling on its heavy atoms can change the masses markedly.", "The remaining notes are on the crystal's structure and ground state.", "With spin–orbit coupling a gap in r²SCAN is usually too narrow, so it needn't be nearer the real one than the gap without."], "values": {"electron_mass_mₑ": 1.2, "electron_masses_by_direction_mₑ": {"in the ab plane": 1.4, "along c": 0.87}, "electron_density_of_states_mass_mₑ": 2.4, "effective_density_of_conduction_states_at_300_K_per_cm3": 9.6e+19, "conduction_bottom_at": "M", "distance_to_the_next_conduction_band_eV": 0.15, "hole_mass_mₑ": 0.57, "hole_masses_by_direction_mₑ": {"in the ab plane": 0.56, "along c": 0.6}, "hole_density_of_states_mass_mₑ": 0.56, "effective_density_of_valence_states_at_300_K_per_cm3": 1.1e+19, "valence_top_at": "Γ", "distance_to_the_next_valence_band_eV": 1.2}, "structure": {"cell": {"a": 5.217, "c": 9.897}, "sites": [["Bi", "2b", 0, 0, 0], ["Ti", "2c", "1/3", "2/3", 0.25], ["Ta", "2d", "2/3", "1/3", 0.25], ["O", "12i", 0.0032, 0.3707, 0.1413]], "relaxed_in": "r²SCAN", "starting_structure": "a calculated one from the Alexandria database"}, "ground_state": {"method": "r²SCAN", "program": "dft", "energy_above_hull_meV_per_atom": 21, "magnetic_order": "none"}, "notes_on_the_results": {"notes": ["The remaining notes are on the crystal's structure and ground state.", "Without spin–orbit coupling, a wide gap in r²SCAN of an oxide of Bi is typically within about 10% of the measured edge of absorption."]}, "run_times": {"this_property": ["r²SCAN single point with band energies (18 atoms, 48 k-points, bands at 40 k-points): 13 s on 4 vCPUs (AMD EPYC).", "r²SCAN single point with band energies, 4 runs (18 atoms, 48 k-points): from 11 s (bands at 118 k-points) to 25 s (bands at 320 k-points) on 16 vCPUs (AMD EPYC), summing to 68 s.", "BoltzTraP2, band interpolation and Boltzmann transport (18 atoms, 5 bands, 316 irreducible k-points): 6 s on 4 vCPUs (AMD EPYC).", "Together these used 19 vCPU-minutes."]}}